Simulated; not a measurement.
{"film": "amorphous In–Ga–Zn oxide (In:Ga:Zn = 5:1:6)", "defect": "an oxygen vacancy", "method": "Plane-wave PAW DFT in VASP 6.6.1, with the potentials In_d, Ga_d_GW, Zn, O and H, at 450 eV, in a periodic amorphous cell of about 72 metal atoms, made self-consistent at the one k-point (¼, ¼, ¼). Each run begins with a rough one in PBEsol, which in a charged cell gives a BRMIX warning, as it starts from neutral atoms. Every run is a single point at a structure that r²SCAN relaxed in our DFT code, in a cell that a learned potential had quenched. A defect's structure is a minimum from a search about one site. It needn't be the lowest there, nor its charge the stable one. The cell has one defect for about 100 O, and a uniform background cancels any charge. Its O are matched to the perfect film's by the least movement, which also names any vacant site, and a distance from the defect is from the nearest of that site and its H. r²SCAN and LAK are meta-GGAs, and HSE06 is a screened hybrid. A shift is a core electron's binding energy, as XPS sees it, less its element's mean in the perfect cell. An initial-state shift has no hole, and is that of the depth of r²SCAN's 1s level, for the metals too. A shift with the hole comes from the cost in total energy of taking an electron from one atom's O 1s, In 3d, Ga 2p or Zn 2p shell and out of the cell, while the valence electrons relax, without spin, and the atoms and the other core electrons are held. That cost less the 1s level's depth is set against its mean over eight O, or two atoms of that metal, drawn at random from the perfect cell, and the difference is added to the initial-state shift. A defect's cell is aligned with the perfect one on the levels of the half of the atoms that lie furthest from the defect. The atoms described are any hydroxyl's O, the nearest metal to any H on metal and, where electrons are trapped, the nearby metal or pair of metals whose spheres gain most s electrons in r²SCAN. Beside an H, those must also match the metals that hold the electrons in our DFT code. If that leaves no O or no metal, the most changed one is added, which is that within 4 Å whose 1s level the defect moves most, up or down. In, Ga and Zn count as bonded to O within 2.65, 2.35 and 2.5 Å, and to H within 2.45, 2.2 and 2.25, and H to O within 1.3.", "film's_making": "The film is modelled by 7 cubic, periodic and stoichiometric cells of 162 atoms, with no surface and no hydrogen of their own. A learned potential cooled each from a melt, at 10 K/ps from 1,900 to 700 K, at no pressure. 1 more of this film's cells was dropped for beginning to crystallise. r²SCAN relaxed the cells to zero pressure, though a cube keeps a shear stress of about 1 GPa, and aged them: it put a vacancy (neutral, and +2) or a proton at each O, or a hydride beside each metal atom, relaxed, undid that and relaxed again, and kept any form that was over 0.04 eV lower with no O–O or metal–metal bond. A wider search can still find lower ones. A sputtered or ALD film isn't made so, and its structure may differ.", "known_errors": "An initial-state shift can have the wrong sign beside a defect: in our first 450 or so defects, r²SCAN's hole added 0.4 to 1.0 eV at a hydroxyl, and took 0.3 to 1.0 eV from a metal with trapped electrons, 0.2 ± 0.1 from a hydride's metal and 0.1 ± 0.2 from an O beside a vacancy. Beside a charged defect that was alone, with no free carriers, the shifts would be roughly 0.2 eV higher for each positive charge and lower for each negative one, which can be 100% of them, and that isn't added. The few drawn atoms leave the zero of the shifts with a hole unsure by about 0.04 eV, or 8% of a shift of 0.5 eV. In five defects' cells, a cutoff of 600 eV or four k-points moved r²SCAN's shifts by at most 0.01 eV, or 2% of their mean size. Between gases, such shifts were within about 5% of those of PySCF with all electrons, though each metal had only two or three gases. No larger cell was tried, and no second code has repeated a film.", "lab_check": "Against hydroxyls' measured O 1s shifts in eight crystalline hydroxides and oxyhydroxides, r²SCAN's were 14% (0.16 eV) off on average, mostly too small, which passes our bar of 25%. LAK's and HSE06's were 12% off. In amorphous InGaZnO₄, ZnGa₂O₄ and ZnAl₂O₄, seven separations of O 1s from a metal's line, less the same in that metal's own oxide, were 92% (0.23 eV) off in r²SCAN, which misses that bar, though the sources themselves scatter by 0.1 to 0.3 eV. The shifts of metal–metal bonds in GaSe and InSe had the right sign and were 33% too small, but are too few for a test. No shift at a vacancy or a hydride was checked.", "series": "XPS shifts: oxygen vacancies in amorphous In–Ga–Zn oxide (In:Ga:Zn = 5:1:6)", "cell": {"name": "cell 7, site 139", "atoms_with_no_defect": "In30 Ga6 Zn36 O90", "side_Å": 12.73, "film's_density_g/cm³": 6.14}, "charge": "0", "metals_about_the_vacant_site_in_the_perfect_film": "InGaZn2", "atoms_within_4_Å_of_the_defect_or_described_below,_by_their_numbers_in_this_cell,_xyz_in_Å": "the vacant site: 0.00 0.00 0.00; Ga 30: -0.46 -0.62 -1.18; Zn 54: -0.93 0.03 1.34; Zn 58: 1.37 0.84 0.42; O 139: 1.87 -0.50 1.78; O 99: 0.66 -0.12 -2.55; In 24: 1.18 -2.26 0.73; O 130: -0.02 -2.50 -1.07; O 154: -0.57 -1.99 1.99; O 143: -2.18 -0.43 -1.87; O 138: -2.87 -0.32 1.10; O 145: 2.97 0.72 -0.69; O 131: 1.27 2.57 1.27; O 86: -0.38 0.65 3.16; Zn 60: 0.07 1.88 -2.74; Zn 50: -3.37 -1.26 -0.55; O 90: 2.67 -2.41 -0.69; Zn 41: 0.71 -1.00 3.48; In 25: 2.85 -0.76 -2.23; O 129: -1.70 2.68 -2.17; O 118: 1.46 2.99 -1.95; In 23: -2.34 3.19 -0.18; O 78: -2.47 2.51 1.89", "about_this_form": ["The perfect film here is a lower form of the cell, to which the search for this defect led, though the drawn atoms are the first form's."], "atoms": [{"line": "O 1s of atom 143", "is": "the most changed O within 4 Å", "neighbours_(and_how_many_O_each_metal_has)": "Ga at 1.86 Å (3 O), Zn at 1.96 Å (4 O), Zn at 2.02 Å (5 O), Zn at 2.03 Å (5 O)", "from_the_defect_Å": 2.9, "in_the_perfect_film": "Ga at 1.82 Å (4 O), Zn at 1.97 Å (4 O), Zn at 2.02 Å (5 O), Zn at 2.03 Å (5 O)", "moved_from_there_Å": 0.13, "initial-state_shift_in_r²SCAN_eV": 0.43, "of_which_the_change_from_the_perfect_film_eV": -0.15, "shift_with_the_hole_eV": {"r²SCAN": 0.6, "LAK": 0.6, "HSE06": 0.61}}, {"line": "Ga 2p of atom 30", "is": "a metal with a share of the trapped electrons", "neighbours": "O at 1.84, 1.86 and 1.94 Å; nearest metal Zn at 2.65 Å", "from_the_defect_Å": 1.41, "in_the_perfect_film": "O at 1.81, 1.82, 1.84 and 1.87 Å; nearest metal In at 3.03 Å", "moved_from_there_Å": 0.45, "s_electrons_gained_in_r²SCAN": 0.06, "initial-state_shift_in_r²SCAN_eV": 0.52, "of_which_the_change_from_the_perfect_film_eV": 0.38, "shift_with_the_hole_eV": {"r²SCAN": 0.01, "LAK": 0.02, "HSE06": 0.03}}], "other_atoms_within_4_Å": {"columns": "the atom (and its neighbours), its distance from the defect in Å, its initial-state shift in r²SCAN, and the change in that from the perfect film, in eV", "rows": ["Zn 54 (3 O, was 4 O) 1.63 1.21 0.95", "Zn 58 (3 O, was 4 O) 1.66 0.89 1.01", "O 139 (InGaZn2) 2.63 0.27 0.14", "O 99 (In2GaZn) 2.64 0.20 -0.10", "In 24 (5 O, was 6 O) 2.65 -0.01 0.06", "O 130 (InGaZn2) 2.72 0.57 -0.01", "O 154 (In3Zn2) 2.87 -0.12 0.15", "O 138 (InZn3) 3.09 0.06 0.05", "O 145 (InZn3) 3.14 0.15 0.03", "O 131 (InZn3) 3.14 0.36 0.00", "O 86 (In2Zn2) 3.25 -0.19 0.05", "Zn 60 (4 O) 3.32 0.32 -0.04", "Zn 50 (4 O) 3.64 0.22 0.01", "O 90 (In3Zn) 3.66 -0.11 0.04", "Zn 41 (6 O) 3.68 0.30 -0.01", "In 25 (6 O) 3.70 -0.05 0.03", "O 129 (InZn3) 3.84 0.46 -0.01", "O 118 (Zn4) 3.86 0.57 -0.04", "In 23 (5 O) 3.96 0.14 -0.01", "O 78 (In2Zn3, was In2Zn2) 3.99 -0.10 0.01"]}, "initial-state_shifts_in_r²SCAN_of_the_cell's_89_O": {"mean_change_from_the_perfect_film_of_the_13_within_4_Å_eV": 0.01, "greatest_eV": {"here": 0.83, "at_the_same_sites_in_the_perfect_film": 0.79}, "number_over_+0.8_eV": {"here": 1, "at_the_same_sites_in_the_perfect_film": 0}}, "mean_seconds_for_one_hole_on_16_vCPUs,_with_the_last_two_starting_from_r²SCAN's_orbitals": {"the start in PBEsol": 224, "r²SCAN": 360, "LAK": 502, "HSE06": 2796}, "run_times": ["r²SCAN ground state, with core levels and field gradients, in VASP, 2 runs (161 to 162 atoms): 534 to 548 s each on 16 vCPUs (AMD EPYC).", "single points with a core hole in r²SCAN, then LAK, then HSE06, in VASP, 2 runs (161 atoms): 3,325 to 4,441 s each on 16 vCPUs (AMD EPYC).", "LAK ground state, with core levels and field gradients, in VASP (161 atoms): 657 s on 16 vCPUs (Intel Xeon).", "HSE06 ground state, with core levels and field gradients, in VASP (161 atoms): 2,926 s on 16 vCPUs (AMD EPYC)."]}